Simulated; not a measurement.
{"formula": "Ga7Se10", "space_group": "R32", "property": "point defect", "of": {"defect": "F on Se's site", "site": ["Se", "9d", 0.5861, 0, 0]}, "method": {"name": "DD-RSH-CAM supercell at one k-point, with the atoms held where r²SCAN+rVV10 left them after a search in PBEsol, and corrected for its size", "program": "VASP 6.6.1, with our DFT code for the band gap and the permittivities, and pydefect 0.10.1 for the correction", "known_error": "Seventeen donors' levels were 0.19 eV from measured ones on average, but the six deeper than 0.1 eV were 0.4 off and the worst 1.7."}, "notes": ["Charges from +1 to −1 were calculated, in a supercell of 68 atoms whose images lie 13.3 Å apart. There, at one mean-value k-point, away from Γ, VASP relaxed twelve defect structures with PBEsol, and then, with r²SCAN+rVV10, the best at each charge that the defect held. A relaxation stops, often at its first step in the second functional, once it is predicted to gain under 4 meV more in the first or 8 meV in the second, and that gain is counted. One that runs out of steps may have up to 50 meV left. The size correction (after Kumagai and Oba) uses a static permittivity of 9.0 to 11.2 by axis. Of three sites it is on the one that is lowest at a charge of +1, by 0.61 and 0.71 eV in PBEsol. Its other charges were started only there, and on another site its levels may differ. Of the five sites that Se has, only three were calculated.", "Only the nearest neighbours are listed, so longer bonds may be left out.", "The remaining notes are on the crystal's structure and ground state.", "The gap in r²SCAN+rVV10 is typically 20 to 30% too narrow, by our tests."], "caution": "Some of these results are doubtful; see the notes after them.", "structure": {"cell": {"a": 13.298, "c": 16.694}, "sites": [["Ga", "6c", 0, 0, 0.0733], ["Ga", "18f", 0.0047, 0.4179, 0.7494], ["Ga", "18f", 0.0794, 0.1938, 0.2713], ["Se", "6c", 0, 0, 0.3306], ["Se", "9d", 0.5861, 0, 0], ["Se", "9e", 0.1749, 0, 0.5], ["Se", "18f", 0.0311, 0.465, 0.393], ["Se", "18f", 0.0557, 0.8648, 0.1311]], "relaxed_in": "r²SCAN+rVV10", "starting_structure": "a guess, made by putting other elements into another crystal's structure, and relaxing or resizing it with learned potentials"}, "values": {"host_band_gap_eV": 3.0, "stable_charges": [1, -1], "further_charges_may_be_stable": true, "transition_levels": [{"charges": "+1/-1", "above_valence_band_eV": 1.77, "below_conduction_band_eV": 1.23}]}, "ground_state": {"method": "r²SCAN+rVV10", "program": "our DFT code", "energy_above_hull_meV_per_atom": 3, "magnetic_order": "none"}, "notes_on_the_results": {"notes": ["VASP then ran DD-RSH-CAM on three of the defect's structures and on the perfect cell, with the atoms held. Those are the states that were stable in r²SCAN or might become so, and the hybrid hasn't tested any other charge. The valence-band top is the perfect cell's highest level, moved by r²SCAN's step from its k-point to the true top, and the gap of 3.0 eV is DD-RSH-CAM's by our DFT code. DD-RSH-CAM's share of exact exchange falls from 100% at short range to 15% at long range, which is the inverse of the crystal's electronic permittivity, and is half way between at 0.4 Å.", "As the Fermi level rises through the gap, the defect's charge goes from +1 to −1. (+1/−1) lies 1.77 eV above the valence-band top and 1.23 eV below the conduction-band bottom. It takes more than one electron at once, but there the charge 0 lies 0.07 eV higher, so near that a negative U isn't shown.", "Counting from the valence-band top, the study from r²SCAN+rVV10's energies, in HSE06's gap of 2.6 eV, has (+1/−1) at 1.38 eV. That puts (+1/−1) 1.17 eV below HSE06's conduction-band bottom.", "At a charge of +1, it has 2 Ga at 2.00 Å, where Se had 2 Ga at 2.36 Å, and lies 1.0 Å off the site. At a charge of −1, it has 2 Ga at 1.82 to 2.40 Å, where Se had 2 Ga at 2.36 Å, and lies 0.9 Å off the site.", "At a charge of −1, DD-RSH-CAM leaves a force of 0.9 eV/Å, net of any in the perfect cell, on an atom, so that state might gain up to some tenths of an eV by relaxing."]}, "run_times": {"this_property": ["Our DFT code, r²SCAN DFPT permittivity and Born charges with their ground state (34 atoms, 3×3×3 k-mesh, further k-points of its own for the field's response): 2.0 min on 16 vCPUs (AMD EPYC).", "Our DFT code, RPA@r²SCAN dielectric matrix at one q-point with its ground state (34 atoms, 1 k-point, 3,555 empty bands, 100 eV screening cutoff): 3.8 min on 16 vCPUs (AMD EPYC).", "Our DFT code, DD-RSH-CAM single point (34 atoms, 2×2×2 k-mesh): 2.9 min on 32 vCPUs (Intel Xeon).", "Our DFT code, DD-RSH-CAM's screened stand-in single point with band energies (34 atoms, 2×2×2 k-mesh, bands at 3 k-points): 5.4 min on 32 vCPUs (AMD EPYC).", "Our DFT code, r²SCAN single point (34 atoms, 3×3×3 k-mesh): 56 s on 4 vCPUs (AMD EPYC).", "Our DFT code, r²SCAN single point (34 atoms, 54 k-points): 32 s on 16 vCPUs (AMD EPYC).", "Our DFT code, r²SCAN single point with band energies, 2 runs (34 atoms, 3×3×3 k-mesh): 30 s (bands at 11 k-points) and 41 s (bands at 25 k-points) on 16 vCPUs (AMD EPYC).", "Our DFT code, HSE06 single point with band energies (34 atoms, 2×2×2 k-mesh, bands at 3 k-points): 4.3 min on 32 vCPUs (AMD EPYC).", "Our DFT code, r²SCAN single point with band energies (34 atoms, 3×3×3 k-mesh, bands at 4 k-points): 23 s on 16 vCPUs (AMD EPYC).", "Our DFT code, r²SCAN DFPT Γ-point phonons, permittivity and Born charges with their ground state (34 atoms, 3×3×3 k-mesh, further k-points of its own for the field's response): 6.1 min on 16 vCPUs (AMD EPYC).", "pydefect, finite-size charge corrections, 13 runs: 2 to 3 s each on 4 vCPUs, summing to 29 s.", "Its runs, timed or not, include those on the perfect crystal, and the semilocal search for the defect's structures."]}}